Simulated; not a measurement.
{"formula": "Na2Ca3B5O8(SO4)2(OH)2Cl", "space_group": "C2/c", "property": "point defect", "of": {"defect": "Ca vacancy", "site": ["Ca", "4e", 0, 0.3928, 0.25]}, "method": {"name": "HSE06 supercell at one k-point, with the atoms held where r²SCAN left them after a search in PBEsol, and corrected for its size", "program": "VASP 6.6.1, with our DFT code for the band gap and the permittivities, and pydefect 0.10.1 for the correction", "known_error": "This sort of defect wasn't checked systematically, but donors' levels deeper than 0.1 eV were 0.3 eV from measured ones on average, and anion vacancies' 0.5 eV; it binds localised holes less deeply than our study in r²SCAN, by up to 2 eV in the widest gaps."}, "notes": ["Only the nearest neighbours are listed, so longer bonds may be left out.", "The remaining notes are on the crystal's structure and ground state.", "The gap in r²SCAN is typically 20 to 30% too narrow, by our tests."], "caution": "Some of these results are doubtful; see the notes after them.", "values": {"host_band_gap_eV": 7.51, "stable_charges": [1, -1, -2], "transition_levels": [{"charges": "+1/-1", "above_valence_band_eV": 1.04, "below_conduction_band_eV": 6.47}, {"charges": "-1/-2", "above_valence_band_eV": 1.52, "below_conduction_band_eV": 5.99}]}, "structure": {"cell": {"a": 10.088, "b": 7.825, "c": 18.704, "beta": 92.82}, "sites": [["Na", "8f", 0.157, 0.2775, 0.0764], ["Ca", "4e", 0, 0.3928, 0.25], ["Ca", "8f", 0.0879, 0.2595, 0.5975], ["H", "8f", 0.1523, 0.0551, 0.423], ["B", "4e", 0, 0.8067, 0.25], ["B", "8f", 0.1658, 0.0137, 0.8175], ["B", "8f", 0.2397, 0.2694, 0.7496], ["S", "8f", 0.1376, 0.477, 0.4223], ["Cl", "4a", 0, 0, 0], ["O", "8f", 0.0128, 0.4548, 0.3759], ["O", "8f", 0.0397, 0.1017, 0.8151], ["O", "8f", 0.1105, 0.3114, 0.7297], ["O", "8f", 0.1352, 0.345, 0.9499], ["O", "8f", 0.1383, 0.3542, 0.4809], ["O", "8f", 0.154, 0.1425, 0.2725], ["O", "8f", 0.22, 0.0338, 0.3891], ["O", "8f", 0.2291, 0.3709, 0.2096], ["O", "8f", 0.2471, 0.0446, 0.6223]], "relaxed_in": "r²SCAN", "starting_structure": "a calculated one from the Materials Project"}, "ground_state": {"method": "r²SCAN", "program": "our DFT code", "energy_above_hull_meV_per_atom": 0, "magnetic_order": "none"}, "notes_on_the_results": {"notes": ["Charges from +2 to −2 were calculated, in a supercell of 198 atoms whose images lie 10.1 Å apart. There, at one mean-value k-point, away from Γ, VASP relaxed 41 defect structures with PBEsol, and then, with r²SCAN, the best at each charge that the defect held. A relaxation stops, often at its first step in the second functional, once it is predicted to gain under 4 meV more in the first or 8 meV in the second, and that gain is counted. One that runs out of steps may have up to 50 meV left. The size correction (after Kumagai and Oba) uses a static permittivity of 6.8 to 7.9 by axis. Of two sites it is on the one that is lowest at a charge of −2, by 0.11 eV in PBEsol. Its other charges were started only there, and on another site its levels may differ.", "VASP then ran HSE06 on five of the defect's structures and on the perfect cell, with the atoms held. Those are the states that were stable in r²SCAN or might become so, and the hybrid hasn't tested any other charge. The valence-band top is the perfect cell's highest level, moved by r²SCAN's step from its k-point to the true top, and the gap of 7.5 eV is HSE06's by our DFT code.", "As the Fermi level rises through the gap, the defect's charge goes from +1 to −1, then −2. (+1/−1) lies 1.04 eV above the valence-band top and 6.47 eV below the conduction-band bottom. It takes more than one electron at once (negative U), and there the charge 0 lies 0.20 eV higher. (−1/−2) lies 1.52 eV above the valence-band top and 5.99 eV below the conduction-band bottom.", "Counting from the valence-band top, the study from r²SCAN's energies, in the same gap, has (+1/−1) unsettled at 0.48 eV; (−1/−2) at 2.62 eV. That study's energy at a charge of −1 isn't plain r²SCAN's, whose self-interaction tends to spread a carrier. The trapped hole's energy is taken from its orbital, as calculated in the same structure without that carrier. Not all of that study's levels are settled.", "At a charge of −2, its 8 nearest O (at first 2.40 to 2.61 Å away) move about 0.1 Å outwards, and its 2 nearest B (at first 2.92 Å away) move by under 0.05 Å on average. At a charge of −1, with one unpaired electron and 91% of the atoms' spin on two O, its 8 nearest O (at first 2.40 to 2.61 Å away) move about 0.15 Å outwards, and its 2 nearest B (at first 2.92 Å away) move about 0.05 Å outwards. At a charge of +1, with one unpaired electron and 96% of the atoms' spin on two O, one B atom nearby moves 1.0 Å, and then has 4 O at 1.37 to 1.52 Å, while 2 other B atoms move 0.5 Å away from the site, and two O have formed a bond of 1.37 Å.", "At a charge of +2, HSE06 leaves a force of 1.3 eV/Å, net of any in the perfect cell, on an atom of a localised state that misses being stable by 0.18 eV, so that state might gain up to some tenths of an eV by relaxing. With self-interaction taken out, the study in r²SCAN traps a hole 2.62 eV from the valence-band top, at a charge of −1. Methods can differ by half an eV or more on such a carrier, even on one structure.", "At a charge of +2 and 0 at least one starting structure didn't settle, or rearranged the whole cell, and is left out. At a charge of 0 or above, the vacancy's holes can bond the anions around it in many ways. So further starting structures brought those anions together, or moved one towards the empty site. The most promising new structures, if any, were also relaxed in r²SCAN, and count where it finds them clearly lower. A still lower one isn't ruled out.", "HSE06 often makes so wide a gap too narrow, by a few tenths of an eV or, in the widest, by over 2 eV, so levels may lie further from one edge or both than is given, and one just inside the true gap may be missed."]}, "run_times": {"this_property": ["Our DFT code, r²SCAN single point (66 atoms, 16 k-points): 10 s on 16 vCPUs (AMD EPYC).", "Our DFT code, HSE06 single point with band energies (66 atoms, 9 k-points, bands at 1 k-point): 3.3 min on 16 vCPUs (AMD EPYC).", "Our DFT code, r²SCAN single point with band energies (66 atoms, 30 k-points, bands at 4 k-points): 13 s on 16 vCPUs (AMD EPYC).", "Our DFT code, r²SCAN DFPT Γ-point phonons, permittivity and Born charges with their ground state (66 atoms, 16 k-points, further k-points of its own for the field's response): 4.1 min on 16 vCPUs (AMD EPYC).", "pydefect, finite-size charge corrections, 44 runs: 2 to 6 s each on 4 vCPUs, summing to 2.6 min.", "Its runs, timed or not, include those on the perfect crystal, and the semilocal search for the defect's structures."]}}